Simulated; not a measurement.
{"formula": "Cs2AgHgF6", "space_group": "I4/mmm", "property": "electric field gradients and quadrupole couplings", "method": {"name": "r²SCAN", "program": "dft", "known_error": "These runs use the DFT code's usual PAW data, as the ground state did."}, "notes": ["The gradients are for atoms at rest. Vzz is the tensor's principal value of largest size. A coupling is the size of eQVzz/h, for the isotope's tabulated quadrupole moment Q (Stone, IAEA, INDC(NDS)-0833, 2021). A site's number counts its element's sites in the structure's order.", "Spin–orbit coupling is left out, which can move the gradients at and beside Hg. In our tests it moved some heavy elements' by next to nothing, and Bi's in Bi₂Se₃ by over half.", "We haven't compared a gradient at Hg with measurement, so the known error doesn't cover it.", "The gradients are those of the magnetic state, whose order, uneven filling of the orbitals or slight distortion can give a site a gradient or an asymmetry that the structure's symmetry forbids. Where it makes a site's atoms differ, the largest is given. An NQR line leaves out the hyperfine field of that order, which would split it.", "The remaining notes are on the crystal's structure and ground state.", "r²SCAN can choose the wrong magnetic order, or give one to a crystal that really has none."], "caution": "The crystal's structure or ground state is in some doubt; see the notes after the results.", "structure": {"cell": {"a": 6.392, "c": 9.265}, "sites": [["Cs", "4d", 0, 0.5, 0.25], ["Ag", "2a", 0, 0, 0], ["Hg", "2b", 0, 0, 0.5], ["F", "4e", 0, 0, 0.273], ["F", "8h", 0.2331, 0.2331, 0]], "relaxed_in": "r²SCAN", "starting_structure": "a calculated one from the Alexandria database"}, "values": {"sites": {"Cs": {"Vzz_1e21_V_per_m2": -0.43, "asymmetry": 0.0, "isotope": "133Cs", "quadrupole_coupling_size_MHz": 0.036, "highest_NQR_line_MHz": 0.008}, "Ag": {"Vzz_1e21_V_per_m2": -11.2, "asymmetry": 0.0}, "Hg": {"Vzz_1e21_V_per_m2": -28.4, "asymmetry": 0.01, "Vzz_axis": "along c (towards a neighbouring F)", "isotope": "201Hg", "quadrupole_coupling_size_MHz": 266, "highest_NQR_line_MHz": 133}, "F1": {"Vzz_1e21_V_per_m2": 14.0, "asymmetry": 0.0}, "F2": {"Vzz_1e21_V_per_m2": 13.3, "asymmetry": 0.03}}}, "ground_state": {"method": "r²SCAN", "program": "dft", "energy_above_hull_meV_per_atom": 4, "magnetic_order": "antiferromagnetic"}, "notes_on_the_results": {"notes": ["The remaining notes are on the crystal's structure and ground state.", "Without a U, the gap in r²SCAN of a compound with moments on an open d shell can be several times too narrow."]}, "run_times": {"this_property": ["r²SCAN single point with electric field gradients (20 atoms, 108 k-points, spin-polarised): 94 s on 4 vCPUs (Intel Xeon)."]}}